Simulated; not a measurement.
{"formula": "Ti15VO24", "space_group": "P1", "property": "refractive index and optical absorption", "method": {"name": "r²SCAN+U by independent particles, moved to HSE06's gap, without excitons, local fields, phonons or spin–orbit coupling", "program": "dft", "known_error": "We have no test on magnets, and in our tests on 54 other crystals with direct gaps over 1.2 eV, it missed the refractive index measured below the gap by 3% on average."}, "notes": ["In a magnet one shift for all transitions is crude, and those within an ion's own shell, which colour many such crystals, are missing.", "But for a few atoms, the crystal's cell is nearly 4 copies of a smaller one. The smaller cell's bands and phonon branches are folded into this one's zone, so a gap may be direct, or a state or mode lie at Γ, only by that folding.", "HSE06 can hold up moments and open a false gap in a compound that is really a metal, as many with one d electron or a mixed valence are.", "The onsets share the error of HSE06's gap. In our tests on seven magnetic oxides of Ti or V, HSE06's gap was 0.9 to 2.2 eV wider than the measured one.", "The remaining notes are on the crystal's structure and ground state.", "In our tests on oxides, the gap in r²SCAN with a U missed measured ones by 0.5 eV on average, and was about as often too wide as too narrow.", "r²SCAN+U can choose the wrong magnetic order, or give one to a crystal that really has none."], "caution": "The crystal's structure or ground state is in some doubt; see the notes after the results.", "structure": {"cell": {"a": 5.546, "b": 9.172, "c": 9.155, "alpha": 68.47, "beta": 85.46, "gamma": 84.95}, "sites": [["Ti", "1a", 0, 0, 0], ["Ti", "1a", -0.0115, 0.2507, 0.2552], ["Ti", "1a", 0.3886, 0.3569, 0.353], ["Ti", "1a", 0.41, 0.857, 0.8533], ["Ti", "1a", 0.3963, 0.1052, 0.1027], ["Ti", "1a", 0.4117, 0.6023, 0.6018], ["Ti", "1a", 0.505, 0.7507, 0.2539], ["Ti", "1a", 0.5043, 0.2507, 0.748], ["Ti", "1a", 0.5021, 0.4987, 0.0011], ["Ti", "1a", 0.4941, 1.004, 0.5054], ["Ti", "1a", 0.9056, 0.6048, 0.1023], ["Ti", "1a", 0.9033, 0.1062, 0.602], ["Ti", "1a", 0.9101, 0.3565, 0.8516], ["Ti", "1a", 0.9032, 0.851, 0.3528], ["Ti", "1a", 1.0051, 0.7539, 0.7536], ["V", "1a", 0.007, 0.5047, 0.5084], ["O", "1a", 0.055, 0.8007, 0.9529], ["O", "1a", 0.0375, 0.2126, 0.0446], ["O", "1a", 0.0411, 0.296, 0.4612], ["O", "1a", 0.0622, 0.7049, 0.563], ["O", "1a", 0.1918, 0.4573, 0.1473], ["O", "1a", 0.2035, 0.9102, 0.1971], ["O", "1a", 0.2091, 0.9555, 0.6471], ["O", "1a", 0.1952, 0.3958, 0.7184], ["O", "1a", 0.3694, 0.649, 0.8092], ["O", "1a", 0.3396, 0.1584, 0.3018], ["O", "1a", 0.3599, 0.0484, 0.8974], ["O", "1a", 0.3614, 0.5541, 0.3956], ["O", "1a", 0.5629, 0.6983, 0.0519], ["O", "1a", 0.5477, 0.8035, 0.4569], ["O", "1a", 0.5455, 0.2074, 0.5563], ["O", "1a", 0.547, 0.2937, 0.9554], ["O", "1a", 0.6958, 0.4548, 0.6609], ["O", "1a", 0.7001, 0.3953, 0.2036], ["O", "1a", 0.7115, 0.9071, 0.7059], ["O", "1a", 0.695, 0.9507, 0.1507], ["O", "1a", 0.8629, 0.542, 0.8997], ["O", "1a", 0.8606, 0.6588, 0.3003], ["O", "1a", 0.8429, 0.0465, 0.4005], ["O", "1a", 0.8637, 0.1522, 0.8073]], "relaxed_in": "r²SCAN+U (U = 1.4 eV on Ti and 1 eV on V)", "starting_structure": "a calculated one from the Materials Project"}, "values": {"refractive_index_at_long_wavelengths": 2.57, "electronic_permittivity": 6.61, "refractive_index_at_589_nm": 3.2, "refractive_index_at_589_nm_by_polarisation": {"at 30° from b": 2.9, "at 46° from a": 3.16, "at 35° from c": 3.5}, "birefringence_at_long_wavelengths": 0.137, "birefringence_at_589_nm": 0.601, "abbe_number": null, "onset_of_direct_absorption_at_1_per_μm_eV": 1.7, "onset_above_band_gap_eV": 0.06, "onset_of_direct_absorption_at_10_per_μm_eV": 1.91, "direct_absorption_at_589_nm_per_μm": 21, "efficiency_of_an_ideal_solar_cell_0.5_μm_thick_by_direct_absorption_percent": 27.4}, "ground_state": {"method": "r²SCAN+U", "program": "dft", "energy_above_hull_meV_per_atom": 9, "magnetic_order": "antiferromagnetic", "kind_of_order_is_decided_in_this_method": false}, "notes_on_the_results": {"notes": ["Every transition is moved up by 0.73 eV, which makes the least direct gap 1.70 eV, as in HSE06. The band gap in HSE06 is 1.64 eV, and without phonons nothing is absorbed between the two.", "The transition across r²SCAN+U's least direct gap is weak: its Kane energy 2|p|²/m is 0.03 eV, as a mean over polarisations. That is summed over the 2 transitions within about 0.03 eV of the lowest. No transition at that point up to 3.0 eV higher has a mean Kane energy of 1 eV.", "The polarisations' onsets lie close together: their spread, from where one reaches 1 per μm to where all do, is 0.01 eV.", "Up to 9 eV, the mean ε₂, smoothed, has a peak of 6.2 at 2.2 eV.", "Light of 589 nm lies above the direct gap, so the index there is the real part of a complex one, which we haven't tested and which can change fast with the wavelength. The mean index doesn't rise from 656 nm to 486, where it is 3.37 and 2.53, so it has no Abbe number.", "Sunlight (AM1.5G) offers 24.5 mA/cm² above the band gap of 1.64 eV, of which a film 500 nm thick on a mirror, with no reflection at its front, absorbs 22.3 by direct transitions. With only the radiative loss of a perfect absorber with that gap, a film's efficiency would be 27.4%.", "The remaining notes are on the crystal's structure and ground state.", "The magnetic order is undecided, since the lowest states are too close to rank with confidence.", "The gap depends on the order: in r²SCAN+U and on the same k-points, another state, with a net moment of 1.0 μB per formula unit, has a gap that is 0.08 eV narrower."]}, "run_times": {"this_property": ["HSE06 single point with band energies (80 atoms, 6 k-points, bands at 3 k-points, spin-polarised): 5.0 min on 32 vCPUs (AMD EPYC).", "r²SCAN+U single point with independent-particle optics (80 atoms, 48 k-points, 362 empty bands, spin-polarised): 2.1 h on 32 vCPUs (AMD EPYC).", "r²SCAN+U single point with independent-particle optics (80 atoms, 48 k-points, 1 k-point for the optics, 257 empty bands, spin-polarised): 38 min on 16 vCPUs (AMD EPYC).", "Together these used 81 vCPU-hours."]}}